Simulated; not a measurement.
{"formula": "V2MoCo", "space_group": "P4/mmm", "property": "orbital make-up of the electronic states", "method": {"name": "r²SCAN, with Löwdin's projections of the states", "program": "our DFT code", "known_error": "In our tests on 61 crystals, our DFT code and VASP agreed within 0.05 eV on a centre and 1 point on a share nine times in ten, but another choice of orbitals often changes a share by 10 to 60% of itself, and typically moves a centre by 0.1 eV, or by 0.3 for an early metal's d and 0.7 for a metal's p."}, "notes": ["Our DFT code projects the states on free atoms' orbitals, made orthogonal by Löwdin's method, and our own script averages over energy, so counts and shares are approximate.", "A shell's centre is the mean energy of the middle 80% of its filled states, over all its element's atoms, and its marks are the means around their 10% and 90% points. Its count includes its share of the bonds, so a formally empty shell has one too.", "Energies are from the Fermi level, and states are counted down to −12 eV, or −17 for V 3d and Mo 4d. A shell may have gaps between its marks, so its centre is a mean and needn't be a level. Weight in a distant band can pull a mark far out, and the centre too.", "Densities of states are of both spins, and are converged to about 5%, except beside narrow peaks and in dips. Those at the Fermi level are averaged over about 0.1 eV, so beside a steep edge they take in its tail.", "The rest of the states lies in shells that aren't named, such as most elements' outer s, or in no orbital, as between the atoms. Most metals' empty p shells aren't projected on, so their neighbours' counts and shares take in part of that weight.", "The remaining notes are on the crystal's structure and ground state.", "r²SCAN puts the magnetic metals Cr, Fe and Co too low in energy beside many of their compounds, so one that has been made can seem unstable, most of all where that element is among its competing phases.", "r²SCAN can give a metal moments that are too large, or that the real one lacks, and can choose the wrong order."], "structure": {"cell": {"a": 4.18, "c": 3.012}, "sites": [["V", "2e", 0, 0.5, 0.5], ["Mo", "1a", 0, 0, 0], ["Co", "1c", 0.5, 0.5, 0]], "relaxed_in": "r²SCAN", "starting_structure": "a calculated one from the Alexandria database"}, "values": {"filled_shells": {"V 3d": {"electrons_per_atom": 3.9, "centre_eV": -2.02, "lower_mark_eV": -4.0, "upper_mark_eV": -0.5}, "Mo 4d": {"electrons_per_atom": 5.5, "centre_eV": -2.53, "lower_mark_eV": -4.3, "upper_mark_eV": -0.9}, "Co 3d": {"electrons_per_atom": 7.7, "centre_eV": -2.54, "lower_mark_eV": -4.0, "upper_mark_eV": -1.0}}, "states_at_the_fermi_level_per_eV_per_atom": 0.66, "mean_states_per_eV_per_atom_in_ranges_from_the_fermi_level": {"−1.5 to 0 eV": 1.16, "−0.3 to 0 eV": 0.73, "0 to 0.3 eV": 0.64, "0 to 1.5 eV": 1.08}, "shares_at_the_fermi_level_percent": {"V 3d": 65, "Co 3d": 12, "Mo 4d": 9, "the rest": 14}, "states_at_the_fermi_level_per_eV_per_atom_of_its_element": {"V 3d": 0.86, "Mo 4d": 0.24, "Co 3d": 0.31}}, "ground_state": {"method": "r²SCAN", "program": "our DFT code", "energy_above_hull_meV_per_atom": 40, "magnetic_order": "ferromagnetic"}, "notes_on_the_results": {"notes": ["Within 1.5 eV of the Fermi level the density of states, per eV and atom and averaged over about 0.1 eV, is highest (1.99) at −1.25 eV. Within 1.5 eV of the Fermi level it is lowest (0.58) at +0.30 eV."]}, "run_times": {"this_property": ["Our DFT code, r²SCAN single point with density of states (4 atoms, 972 k-points, 5,632-point k-mesh for the density of states, spin-polarised): 79 s on 4 vCPUs (AMD EPYC)."]}}